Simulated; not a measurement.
{"title": "Selective deposition: binding and first reactions of HexSH [hexanethiol] on amorphous Al₂O₃ with 7.2 OH per nm²", "notation": "A star marks what is bound to the surface.", "series": [{"series": "Selective deposition: HexSH [hexanethiol] on each surface", "what_changes": "the surface"}, {"series": "Selective deposition: each inhibitor on amorphous Al₂O₃ with 7.2 OH per nm²", "what_changes": "the inhibitor"}], "method": {"slab": "The slab was cut from a glass that the learned potential PET-MAD-S 1.6 quenched from the melt, and that r²SCAN+rVV10 relaxed to zero stress. Its lower part is held, and carries three split water molecules. That potential placed the water, and annealed the slab, and r²SCAN+rVV10 then chose among several forms. For this record DFT relaxed all but the 52 held atoms of the slab's 111 (Al₃₆H₁₄O₆₁), in a periodic cell of 10.36 by 10.70 Å at 90° (1.11 nm²) that is 35 Å high.", "dft": "Plane-wave PAW DFT in our DFT code, with a cutoff of 540 eV (around which the plane waves fade out), the Γ point alone, Gaussian smearing of 0.01 eV and a dipole correction. Each gas is one molecule in a box, at the same cutoff. Structures were converged on r²SCAN+rVV10's own forces, to 0.03 eV/Å unless a doubt says otherwise, by our optimiser, in which a learned potential only chooses the next point. Each energy is then a single point with a search for lower electronic states, magnetic ones included. The values in HSE06-D3(BJ), optB88-vdW, rev-vdW-DF2 and ωB97M-V are such single points on r²SCAN+rVV10's structures, and not those methods' own minima or saddles. VASP 6.6.1 repeated r²SCAN+rVV10's single points, with its own PAW datasets and a cutoff of 600 eV.", "search_for_poses": "Poses of the whole molecule were proposed by the learned potential PET-MAD-S 1.6.0 and another learned potential, from 240 starts and by brief heating. DFT relaxed 7 of the lowest. The bound state is the lowest that stayed whole, of those and of the reactions' own starts, and a lower one may exist.", "search_for_reactions": "The sorts of reaction were chosen by rule, from the molecule's groups and the face's sites. Each was searched with the potential PET-MAD (PET-MAD-S 1.6, learned from r²SCAN without spin), with D3(BJ) added, from many docked starts at a few sites of each kind and from the lowest poses, by climbing from half-made bonds and by driving them. A second search with a learned potential proposed further paths. DFT followed the likeliest paths of the likeliest sorts, going by their tops and by how firmly their products are held. A product is its own path's, and a lower one may lie at another site. A saddle has a negative curvature in DFT, and was followed down on both sides. No barrier was searched for between the gas, the bound state and a path's own start. A lower path, or another reaction altogether, may exist.", "warnings": "The optimiser's points go through the program's interface for dynamics, which can warn of a trajectory's energy whenever the search jumps to an unrelated structure. A real change of electronic state at a given structure shows against its single point, and is then listed as a doubt.", "states": "All of these are r²SCAN+rVV10's, unless a key names another method. An atom's number is its place in the cell, and a bonded neighbour is any atom within about 1.3 times the sum of the covalent radii, which at a saddle can be a mere contact. Energies count from the surface before the step, with any arriving gas far away. An imaginary wavenumber is from DFT's curvature along a direction that the optimiser's model gave, so its size is a lower limit. A slab's gap and edges are those of the whole thin slab at its k-points, surface states and underside included, so they aren't the material's own. Where a molecule has no bound empty level, its LUMO is a state of its box. The dipole is the whole cell's, and is positive where its positive end is on top. Lists of vibrations hold the other atoms still, and so can give a smaller imaginary one. Positions are those of the molecule and the atoms that hold it, with the vacuum along +z."}, "known_errors": ["This method's transition states missed our check against measurements: r²SCAN+rVV10 put 18 of 19, mostly of small molecules on silicon and metals, lower against the gas than experiments do, and was off by 0.38 eV on average (76% of their mean size, or 3.7 decades in a rate at 250 °C), and rev-vdW-DF2 by 0.30 eV (59%). A second check judged r²SCAN+rVV10's mean errors by pass marks that we fixed beforehand. Its measurements are mostly of small molecules, and its desorptions mostly of weakly bound ones, near 200 K. The 55 free-energy barriers to desorption from metals were 22% off, mostly too high, which passes, but is no better than guessing one value for all (rev-vdW-DF2 was 30% off, mostly too low, and misses). Without Au and Ag r²SCAN+rVV10's error is 32%, which would miss. The 31 on bare oxides and graphite were 18% off, which passes (rev-vdW-DF2 was 29% off, and misses). The 20 prefactors of desorption were 1.5 decades off, mostly too high, which only just passes, but is no better than guessing one value for all. The 16 free-energy barriers to a first reaction on metals were 26% off, mostly too low, which misses (rev-vdW-DF2 was 26% off, mostly too low, and misses). The 14 free-energy barriers to a layer's decomposition on metals were 51% off, mostly too high, which misses, and is no better than guessing one value for all (rev-vdW-DF2 was 50% off, and misses). The worst was four times too high, in a perfect layer that left its fragments no free site, and 3 more layers gave no value. The 10 chances that a precursor reacts at a collision were 4.2 decades off, too high in 8, which misses, and is no better than guessing one value for all (rev-vdW-DF2 was 4.0 decades off, too high in 8, and misses). About half of those references are our estimates from the dose that saturates a face, whereas the calculation is for its best site. The 12 chances that H₂ or CH₄ reacts at a collision with a metal were 1.6 decades off, too high in 12, which passes (rev-vdW-DF2 was 1.0 decades off, too high in 10, and passes). The 43 full layers' densities were 27% off, which misses. On metals the outcome was right for 42 of 43 molecules that react on heating, and 18 of 27 that leave whole, which misses. Another 5 of its slowest cases hadn't ended. No rate was checked for a precursor of Mo, Ru or Hf, on a native oxide, or for any precursor on a layer.", "In r²SCAN+rVV10, 39 bound states moved by 0.02 eV on average (1% of the binding), and by 0.2 eV at most. The tops of 34 fastest reactions moved by 0.11 eV (11% of the barrier): four were lower by 0.1 to 0.5 eV, and three were higher, the worst by 0.8 and 1.2 eV. Once a slower reaction's top fell by 0.5 eV, which made it the fastest. Both searches share their potentials and their rules for sites, so they can miss the same path.", "Outside the rates, energies are electronic ones, extrapolated to no smearing, with no zero-point, thermal or entropy terms and no spin–orbit coupling. They hold for this slab and coverage, and the slab's size wasn't varied for this case.", "The face is one ideal slab, without steps, defects or impurities other than any that its description names, and it carries one such molecule in each cell.", "These are calculated steps on ideal slabs, and no forecast of whether or where a film grows, even where the methods agree. A rule that we built on such steps called 22 of 50 published cases of selective deposition rightly (44%), where always saying “no selectivity” gets 25.", "The Al₂O₃ slab isn't in its lowest form. The values here count from the slab as it was prepared, unless they say otherwise."], "doubts": ["This is one patch of 1.1 nm² of one glass, whose sites differ from each other and from other patches'.", "Some of these results are doubtful; see the notes after them."], "binding": {"value": {"quantity": "adsorption energy, which is negative where it binds. With its sign turned it's the barrier to desorption, if none lies in the way of adsorption", "eV": {"r²SCAN+rVV10": -1.18, "HSE06-D3(BJ)": -1.28, "optB88-vdW": -1.34, "rev-vdW-DF2": -1.08, "ωB97M-V": -1.23, "r²SCAN+rVV10 in VASP": -1.2}, "agreement": "The slab's 5 methods with dispersion agree on the sign, and span 0.26 eV, or 22% of r²SCAN+rVV10's value."}, "relaxed_poses_above_the_lowest_in_r²SCAN+rVV10_eV": "0.00, 0.09, 0.10, 0.11, 0.15, 0.22, 0.23. These are the relaxations' own energies, before any search for a lower magnetic state.", "held_by": "1 bond between its S and the face's Al", "shortest_distances_Å": {"its S to the face's Al": 2.56}, "states": {"the surface alone": {"bonded_neighbours_Å": {"Al89": "O90 1.82, O81 1.85, O71 1.85, O56 1.88, O78 1.93"}, "bader_charges_e": {"Al89": 2.59}, "gap_eV": {"r²SCAN+rVV10": 4.59, "HSE06-D3(BJ)": 5.68}, "band_edges_from_the_vacuum_eV": {"r²SCAN+rVV10": {"highest_filled": -6.72, "lowest_empty": -2.14}, "HSE06-D3(BJ)": {"highest_filled": -7.6, "lowest_empty": -1.92}}, "dipole_e_Å": -0.24}, "the free molecule": {"bonded_neighbours_Å": {"S118": "H132 1.34, C117 1.82", "H132": "S118 1.34"}, "bader_charges_e": {"S118": 0.0, "H132": -0.06}, "homo_lumo_gap_eV": {"r²SCAN+rVV10": 5.42, "HSE06-D3(BJ)": 5.8}}, "the bound molecule": {"bonded_neighbours_Å": {"Al89": "O90 1.83, O71 1.87, O81 1.88, O78 1.95, O56 2.04, S118 2.56", "S118": "H132 1.35, C117 1.83, Al89 2.56", "H132": "S118 1.35"}, "bader_charges_e": {"Al89": 2.58, "S118": -0.12, "H132": 0.03, "sum over the atoms from the gas": 0.02}, "gap_eV": {"r²SCAN+rVV10": 4.63, "HSE06-D3(BJ)": 5.69}, "dipole_e_Å": -0.02}}, "vibrations": {"method": "r²SCAN+rVV10, harmonic, with imaginary wavenumbers written as negative", "moving_atoms": "C6H14S", "zero_point_energy_less_the_reactants_eV": 0.06, "wavenumbers_per_cm": [3101, 3100, 3078, 3051, 3044, 3033, 3027, 3018, 3012, 2999, 2994, 2990, 2979, 2628, 1509, 1491, 1490, 1487, 1481, 1474, 1465, 1396, 1385, 1380, 1348, 1335, 1320, 1316, 1286, 1267, 1235, 1195, 1138, 1094, 1086, 1062, 1038, 999, 983, 897, 875, 841, 819, 760, 743, 728, 517, 504, 369, 301, 269, 260, 223, 208, 157, 133, 120, 98, 93, 76, 64, 44, 29]}, "positions_Å": "O56 8.60 5.93 13.54; O71 8.93 6.79 15.94; O78 6.48 7.15 14.85; O81 6.03 4.70 14.89; Al89 7.61 5.62 15.29; O90 8.66 4.12 15.36; C112 0.25 6.35 18.90; C113 1.34 5.62 18.13; C114 2.02 4.56 18.99; C115 3.24 3.91 18.35; C116 4.40 4.89 18.15; C117 5.72 4.17 17.94; S118 7.05 5.42 17.78; H119 -0.29 7.06 18.27; H120 0.67 6.89 19.75; H121 -0.49 5.65 19.30; H122 2.07 6.35 17.77; H123 0.90 5.16 17.23; H124 2.33 5.02 19.94; H125 1.29 3.79 19.26; H126 2.98 3.46 17.39; H127 3.58 3.09 19.00; H128 4.48 5.54 19.03; H129 4.20 5.53 17.29; H130 5.96 3.55 18.81; H131 5.70 3.57 17.03; H132 8.12 4.60 17.90"}, "reactions": [{"sort": "condensation of its S–H with the face's O–H group", "equation": "OH* + HexSH → C₆H₁₃S* + H₂O", "outcome": "All the structures that it had calculated, on any proposed path, were then linked to their near neighbours. The top that is given is the highest structure on the lowest such chain from the whole molecule to a product of this sort, perhaps at another site. That product lies at about -0.5 eV in r²SCAN+rVV10, but the products that are given are the first search's. Any doubts or notes on a saddle or a path are the first search's. The path gave no sound product, so that was searched for apart, with the potential, and relaxed by DFT.", "doubts": ["Its top is the highest structure on the lowest way through all that DFT's search calculated, and may be no true saddle.", "Some of these results are doubtful; see the notes after them."], "values": [{"quantity": "barrier, from the bound molecule to the approximate top", "eV": {"r²SCAN+rVV10": 0.91, "HSE06-D3(BJ)": 0.94, "optB88-vdW": 1.0, "rev-vdW-DF2": 0.92, "ωB97M-V": 1.05, "r²SCAN+rVV10 in VASP": 0.92}, "agreement": "The slab's 5 methods with dispersion span 0.14 eV, or 15% of r²SCAN+rVV10's value."}, {"quantity": "energy of the approximate top, from the reactants apart", "eV": {"r²SCAN+rVV10": -0.27, "HSE06-D3(BJ)": -0.34, "optB88-vdW": -0.34, "rev-vdW-DF2": -0.16, "ωB97M-V": -0.17, "r²SCAN+rVV10 in VASP": -0.28}, "agreement": "The slab's 5 methods with dispersion agree on the sign, and span 0.18 eV, or 67% of r²SCAN+rVV10's value."}, {"quantity": "reaction energy with the by-product in the gas, from the reactants apart", "eV": {"r²SCAN+rVV10": -0.14, "HSE06-D3(BJ)": -0.39, "optB88-vdW": -0.32, "rev-vdW-DF2": -0.14, "ωB97M-V": -0.2, "r²SCAN+rVV10 in VASP": -0.14}, "agreement": "The slab's 5 methods with dispersion agree on the sign, and span 0.25 eV, or 179% of r²SCAN+rVV10's value."}], "states": [{"state": "the approximate top", "lengths_Å": {"H132–O106": 1.12, "Al75–S118": 2.83, "S118–H132": 1.77, "Al75–O106": 1.85}, "bonded_neighbours_Å": {"Al75": "O90 1.76, O100 1.85, O106 1.85, O77 1.88, S118 2.83", "O106": "H107 0.97, H132 1.12, Al75 1.85", "S118": "C117 1.83, Al75 2.83", "H132": "O106 1.12"}, "bader_charges_e": {"Al75": 2.58, "O106": -1.34, "S118": -0.64, "H132": 0.53}, "gap_eV": {"r²SCAN+rVV10": 3.26, "HSE06-D3(BJ)": 3.99}, "dipole_e_Å": -0.35}, {"state": "the settled product", "bonded_neighbours_Å": {"Al63": "O66 1.78, O79 1.82, O48 1.82, O77 1.84, O52 1.97", "Al75": "O106 1.72, O90 1.78, O77 1.86, O100 1.88, O79 2.20", "O106": "H107 0.96, Al75 1.72", "S118": "C117 1.85, Al73 2.39"}, "bader_charges_e": {"Al63": 2.6, "Al75": 2.59, "O106": -1.43, "S118": -0.77}, "gap_eV": {"r²SCAN+rVV10": 3.11, "HSE06-D3(BJ)": 3.84}, "dipole_e_Å": -0.45}], "vibrations_at_its_top": {"method": "r²SCAN+rVV10, harmonic, with imaginary wavenumbers written as negative", "moving_atoms": "C6H16AlOS", "zero_point_energy_less_the_reactants_eV": 0.01, "wavenumbers_per_cm": [3717, 3621, 3078, 3071, 3066, 3054, 3037, 3026, 3012, 3005, 3001, 2999, 2992, 2973, 2947, 1721, 1500, 1494, 1490, 1479, 1469, 1464, 1455, 1385, 1378, 1365, 1335, 1331, 1324, 1304, 1283, 1270, 1244, 1219, 1213, 1117, 1091, 1069, 1061, 1019, 1007, 964, 898, 876, 867, 826, 800, 783, 767, 732, 670, 566, 545, 505, 491, 449, 389, 358, 324, 301, 271, 263, 224, 170, 166, 154, 135, 117, 92, 78, 70, 56, 46, 39, -233]}, "positions_Å": {"the approximate top": "Al75 9.04 2.53 16.02; O77 9.41 1.01 14.97; O90 8.68 4.11 15.35; O100 7.63 1.43 16.48; O106 10.61 2.59 17.00; H107 11.35 3.15 16.71; C112 1.88 5.43 18.34; C113 3.17 4.91 18.96; C114 4.42 5.45 18.28; C115 5.73 5.00 18.93; C116 6.95 5.46 18.14; C117 8.30 5.03 18.71; S118 8.53 3.22 18.72; H119 1.00 4.97 18.79; H120 1.85 5.24 17.26; H121 1.78 6.52 18.47; H122 3.19 3.82 18.92; H123 3.19 5.18 20.03; H124 4.41 5.13 17.23; H125 4.40 6.55 18.27; H126 5.74 3.91 19.01; H127 5.79 5.39 19.95; H128 6.93 6.55 18.04; H129 6.84 5.02 17.14; H130 9.10 5.48 18.12; H131 8.40 5.38 19.74; H132 10.08 2.99 17.90", "the settled product": "Al73 2.92 -2.36 14.92; Al75 9.16 2.51 15.88; O77 9.43 0.91 14.97; O79 10.67 2.91 14.32; O90 8.65 4.13 15.35; O100 7.61 1.57 16.36; O106 10.19 2.51 17.26; H107 10.52 3.34 17.61; C112 5.11 4.70 18.23; C113 4.99 3.23 17.86; C114 3.69 2.59 18.30; C115 3.45 1.22 17.68; C116 2.33 0.44 18.36; C117 1.80 -0.74 17.56; S118 3.02 -2.10 17.29; H119 6.08 5.12 17.96; H120 4.98 4.85 19.31; H121 4.33 5.29 17.73; H122 5.82 2.68 18.32; H123 5.09 3.13 16.77; H124 3.68 2.50 19.40; H125 2.85 3.25 18.04; H126 4.37 0.63 17.70; H127 3.19 1.37 16.62; H128 1.48 1.12 18.52; H129 2.67 0.10 19.34; H130 0.96 -1.18 18.11; H131 1.41 -0.38 16.60"}, "notes_on_the_results": {"doubts": ["The surface after the step isn't the equation's product, since Al63–S118 parted again as it relaxed."]}}, {"sort": "scission of its S–H bond", "equation": "HexSH → C₆H₁₃S* + H*, by S–H scission", "reacting_bonds": {"where_the_path's_search_began": "with the molecule's H brought to an O atom bonded to three Al, and its S to an Al atom bonded to five O, across the bond between those", "bonds_to_form": ["H132–O90", "S118–Al89"], "bonds_to_break": ["S118–H132"], "bonds_free_to_break_or_stay": ["O90–Al89"]}, "outcome": "One saddle was found on the path.", "values": [{"quantity": "barrier, from the bound molecule to the highest saddle", "eV": {"r²SCAN+rVV10": 0.79, "HSE06-D3(BJ)": 0.82, "optB88-vdW": 0.84, "rev-vdW-DF2": 0.77, "ωB97M-V": 0.94, "r²SCAN+rVV10 in VASP": 0.79}, "agreement": "The slab's 5 methods with dispersion span 0.17 eV, or 22% of r²SCAN+rVV10's value."}, {"quantity": "energy of the highest saddle, from the reactants apart", "eV": {"r²SCAN+rVV10": -0.39, "HSE06-D3(BJ)": -0.46, "rev-vdW-DF2": -0.3, "ωB97M-V": -0.28, "r²SCAN+rVV10 in VASP": -0.41}}, {"quantity": "reaction energy with all the products on the surface, from the reactants apart", "eV": {"r²SCAN+rVV10": -0.77, "HSE06-D3(BJ)": -0.85, "optB88-vdW": -0.91, "rev-vdW-DF2": -0.68, "ωB97M-V": -0.84, "r²SCAN+rVV10 in VASP": -0.78}, "agreement": "The slab's 5 methods with dispersion agree on the sign, and span 0.23 eV, or 30% of r²SCAN+rVV10's value."}], "states": [{"state": "the saddle", "is": "a saddle", "energy_eV": -0.39, "lengths_Å": {"H132–O90": 1.19, "S118–Al89": 2.39, "S118–H132": 1.7, "O90–Al89": 2.06}, "angles_deg": {"S118–H132–O90": 154, "Al89–O90–H132": 71, "H132–S118–Al89": 56, "O90–Al89–S118": 78}, "imaginary_wavenumber_per_cm": 637, "bonded_neighbours_Å": {"Al89": "O71 1.84, O81 1.86, O78 1.89, O90 2.06, O56 2.08, H132 2.02, S118 2.39", "O90": "H132 1.19, Al75 1.84, Al54 1.97, Al89 2.06", "S118": "H132 1.70, C117 1.83, Al89 2.39", "H132": "O90 1.19, S118 1.70, Al89 2.02"}, "bader_charges_e": {"Al89": 2.57, "O90": -1.58, "S118": -0.62, "H132": 0.46, "sum over the atoms from the gas": -0.13}, "gap_eV": {"r²SCAN+rVV10": 3.9, "HSE06-D3(BJ)": 4.65}, "dipole_e_Å": -0.34}, {"state": "the path's end", "is": "a minimum", "energy_eV": -0.77, "lengths_Å": {"H132–O90": 0.98, "S118–Al89": 2.24, "S118–H132": 3.17, "O90–Al89": 2.1}, "bonded_neighbours_Å": {"Al89": "O71 1.85, O81 1.86, O78 1.92, O90 2.10, S118 2.24", "O90": "H132 0.98, Al75 1.93, Al54 2.00, Al89 2.10", "S118": "C117 1.83, Al89 2.24", "H132": "O90 0.98"}, "bader_charges_e": {"Al89": 2.55, "O90": -1.52, "S118": -0.81, "H132": 0.62, "sum over the atoms from the gas": -0.18}, "gap_eV": {"r²SCAN+rVV10": 2.93, "HSE06-D3(BJ)": 3.68}, "dipole_e_Å": -0.44, "other_bonds_since_the_reactants": "O56–Al89 parted"}]}], "rates": {"about": "Rates are by transition-state theory, from each named method's energies on r²SCAN+rVV10's structures, with a value for each temperature. The spread is the range of the methods' logarithms. rev-vdW-DF2 and optB88-vdW are close kin, so their agreement shows little. Gases are ideal, with their translation, rigid rotation, symmetry number and spin. Calculated vibrations are r²SCAN+rVV10's harmonic ones, of the whole molecule and of the surface's light atoms that it engages. A small imaginary one counts as real, and any under 50 cm⁻¹ is raised to that. Estimated vibrations come from a rule of ours, which turns a gas's rigid motions into soft vibrations and is fitted to calculated ones, so their prefactors are only typical ones. On 919 calculated states, most of them outside that fit, it misses the free energy's thermal part by 12% on average (about 13-fold in a rate at 280 °C), and by far more with bulky ligands, so it's shifted to match a like calculated state where there is one. Every site is taken to cover 0.2 nm², to match the calculated one, to ignore its neighbours and to trap each molecule that strikes it while it's empty. Desorption follows from that by detailed balance. “At once” marks a constant over kT/h, about 10¹³ s⁻¹, where this theory fails and no spread is given. A reaction's rate is how fast an unreacted site is converted for good, if that were its only reaction. A product can fall back until its by-product leaves, or until a further step uses it up, which is assumed to take a second. Only the time that a site spends unreacted is counted, so a rate can exceed that step's. The rate includes the wait for a molecule, so it can't exceed the collisions, and methods that all reach that limit may still differ on the barrier. Tunnelling, other conformers and a weakly bound molecule's free gliding are left out, so the spread isn't the whole error. These are single steps on an ideal face, and not rates of growth.", "celsius": [150, 250, 350, 450], "gas_pressure_Pa": 10, "log10_collisions_with_a_site_per_second": [4.4, 4.3, 4.3, 4.3], "the_whole_molecule": {"vibrations": "calculated", "entropy_of_adsorption_J_per_mol_K_at_250_C_and_1_bar": -202, "desorption": {"log10_prefactor_per_second_at_250_C": 18.7, "arrhenius_activation_energy_eV_at_250_C": {"r²SCAN+rVV10": 1.06, "rev-vdW-DF2": 0.96, "optB88-vdW": 1.22, "HSE06-D3(BJ)": 1.16, "ωB97M-V": 1.11}, "log10_rate_constant_per_second": {"r²SCAN+rVV10": [6.0, 8.4, 10.0, 11.2], "rev-vdW-DF2": [7.2, 9.4, 10.9, 11.9], "optB88-vdW": [4.1, 6.9, 8.8, 10.1], "HSE06-D3(BJ)": [4.8, 7.4, 9.2, 10.5], "ωB97M-V": [5.4, 8.0, 9.7, 10.9], "spread": [3.1, 2.5, 2.1, 1.8]}}, "log10_share_of_sites_taken_if_it_did_not_react": {"r²SCAN+rVV10": [-1.6, -4.1, -5.8, -6.9], "rev-vdW-DF2": [-2.9, -5.1, -6.6, -7.7], "optB88-vdW": [-0.2, -2.6, -4.5, -5.8], "HSE06-D3(BJ)": [-0.5, -3.1, -4.9, -6.2], "ωB97M-V": [-1.1, -3.7, -5.4, -6.6], "spread": [2.7, 2.5, 2.1, 1.9]}}, "reactions": [{"equation": "OH* + HexSH → C₆H₁₃S* + H₂O", "note": "An approximate top stands in for its transition state, so its rate is rough.", "vibrations": "calculated", "over_its_transition_state_from_the_bound_molecule": {"log10_prefactor_per_second_at_250_C": 12.2, "arrhenius_activation_energy_eV_at_250_C": {"r²SCAN+rVV10": 0.85, "rev-vdW-DF2": 0.85, "optB88-vdW": 0.93, "HSE06-D3(BJ)": 0.88, "ωB97M-V": 0.99}, "log10_rate_constant_per_second": {"r²SCAN+rVV10": [2.0, 5.3, 6.2], "rev-vdW-DF2": [2.0, 3.9, 5.2, 6.2], "optB88-vdW": [1.1, 3.2, 4.6, 5.7], "HSE06-D3(BJ)": [1.7, 3.7, 5.1, 6.0], "ωB97M-V": [2.6, 4.2, 5.3]}}, "log10_chance_that_a_colliding_molecule_reacts_before_it_leaves": {"rev-vdW-DF2": [-5.2, -5.5, -5.6, -5.7], "optB88-vdW": [-3.0, -3.7, -4.1, -4.4], "HSE06-D3(BJ)": [-3.1, -3.7, -4.2], "ωB97M-V": [-5.3, -5.5, -5.6]}, "log10_rate_per_site_per_second_if_it_were_the_only_reaction": {"rev-vdW-DF2": [-0.9, -1.2, -1.4, -1.5], "optB88-vdW": [0.9, 0.6, -0.2], "HSE06-D3(BJ)": [1.1, 0.6, -0.2], "ωB97M-V": [-1.0, -1.2, -1.4]}}, {"equation": "HexSH → C₆H₁₃S* + H*, by S–H scission", "note": "By r²SCAN+rVV10 at 150 °C its product mostly falls back, so its rate rests on the assumed further step, and would be higher if that is quicker.", "vibrations": "calculated and estimated", "over_its_transition_state_from_the_bound_molecule": {"log10_prefactor_per_second_at_250_C": 13.8, "log10_rate_constant_per_second": {"r²SCAN+rVV10": [4.6, 6.3, 7.5, 8.4], "rev-vdW-DF2": [6.5, 7.7, 8.5], "optB88-vdW": [5.8, 7.1, 8.1], "HSE06-D3(BJ)": [4.2, 6.0, 7.3, 8.2], "ωB97M-V": [2.7, 6.3, 7.3]}}, "log10_rate_per_site_per_second_if_it_were_the_only_reaction": {"r²SCAN+rVV10": [-5.7, -7.2, -8.3, -9.0], "rev-vdW-DF2": [-6.8, -8.1, -9.0, -9.7], "optB88-vdW": [-5.9, -7.2, -8.1], "HSE06-D3(BJ)": [-4.9, -6.5, -7.7, -8.5], "ωB97M-V": [-4.9, -6.6, -7.8, -8.6]}}]}, "notes_on_the_results": {"doubts": ["The bound molecule comes within 2.5 Å of its periodic image, so its energy includes that contact."]}, "run_times": ["relaxations with a learned potential, and not DFT, 2 runs (132 atoms): 1 to 43 s each on one shared H100.", "anneals by molecular dynamics, and relaxations with a learned potential, and not DFT, 2 runs (132 atoms): 39 to 45 s each on one shared H100.", "search for poses with the learned potential PET-MAD-S 1.6.0 and D3 (132 atoms): 1,611 s on 16 vCPUs (AMD EPYC).", "r²SCAN+rVV10 relaxation in our DFT code, with the learned potential PET-MAD choosing the steps, 15 runs (111 to 132 atoms): 38 to 221 s each on 16 vCPUs (AMD EPYC, Intel Xeon).", "r²SCAN+rVV10 single point in our DFT code, with a search for lower electronic states, 16 runs (111 to 132 atoms): 46 to 148 s each on 16 vCPUs (AMD EPYC, Intel Xeon).", "r²SCAN+rVV10 relaxation of a molecule in our DFT code, with the learned potential PET-MAD choosing the steps, 2 runs (3 to 21 atoms): 15 to 31 s each on 8 vCPUs (AMD EPYC).", "r²SCAN+rVV10 single point of a molecule in our DFT code, with a search for lower electronic states, 2 runs (3 to 21 atoms): 16 to 28 s each on 8 vCPUs (AMD EPYC).", "search for the step's paths with the learned potential PET-MAD and D3(BJ), 2 runs (132 atoms): 6,319 to 6,728 s each on 16 vCPUs (AMD EPYC).", "first guesses at the step's saddles with the learned potential PET-MAD and D3(BJ), 2 runs (132 atoms): 312 to 439 s each on 16 vCPUs (AMD EPYC, Intel Xeon).", "searches for saddles and their ends with a learned potential, and not DFT, 6 runs (132 atoms): 33 to 362 s each on one shared H100.", "checks of the proposed structures with the learned potential PET-MAD and D3(BJ), 2 runs (132 atoms): 459 to 547 s each on 8 vCPUs (AMD EPYC).", "r²SCAN+rVV10 search for saddles and their ends in our DFT code, with the learned potential PET-MAD choosing the steps, 2 runs (132 atoms): 1,787 to 4,855 s each on 16 vCPUs (AMD EPYC).", "rev-vdW-DF2 single point of a molecule in our DFT code, with a search for lower electronic states, 2 runs (3 to 21 atoms): 14 to 29 s each on 8 vCPUs (AMD EPYC).", "optB88-vdW single point of a molecule in our DFT code, with a search for lower electronic states, 2 runs (3 to 21 atoms): 18 to 29 s each on 8 vCPUs (AMD EPYC).", "HSE06-D3(BJ) single point of a molecule in our DFT code, with a search for lower electronic states (21 atoms): 12 s on one H200.", "ωB97M-V single point of a molecule in our DFT code, with a search for lower electronic states (21 atoms): 13 s on one H200.", "rev-vdW-DF2 single point in our DFT code, with a search for lower electronic states, 4 runs (111 to 132 atoms): 35 to 119 s each on 16 vCPUs (AMD EPYC, Intel Xeon).", "optB88-vdW single point in our DFT code, with a search for lower electronic states, 4 runs (111 to 132 atoms): 47 to 105 s each on 16 vCPUs (AMD EPYC, Intel Xeon).", "HSE06-D3(BJ) single point in our DFT code, with a search for lower electronic states, 3 runs (111 to 132 atoms): 13 to 17 s each on one H200.", "ωB97M-V single point in our DFT code, with a search for lower electronic states, 3 runs (111 to 132 atoms): 24 to 29 s each on one H200.", "rev-vdW-DF2 single points on 3 structures in our DFT code, with a search for lower electronic states (132 atoms): 170 s on 16 vCPUs (AMD EPYC).", "optB88-vdW single points on 3 structures in our DFT code, with a search for lower electronic states (132 atoms): 158 s on 16 vCPUs (AMD EPYC).", "HSE06-D3(BJ) single points on 3 structures in our DFT code, with a search for lower electronic states (132 atoms): 44 s on one H200.", "ωB97M-V single points on 3 structures in our DFT code, with a search for lower electronic states (132 atoms): 78 s on one H200.", "search for the lowest product with the learned potential PET-MAD and D3(BJ) (132 atoms): 1,286 s on 16 vCPUs (AMD EPYC).", "HSE06-D3(BJ) single point of a molecule in our DFT code, with a search for lower electronic states (3 atoms): 15 s on 8 vCPUs (AMD EPYC).", "ωB97M-V single point of a molecule in our DFT code, with a search for lower electronic states (3 atoms): 40 s on 8 vCPUs (AMD EPYC).", "rev-vdW-DF2 single points on 2 structures in our DFT code, with a search for lower electronic states (132 atoms): 151 s on 16 vCPUs (AMD EPYC).", "optB88-vdW single points on 2 structures in our DFT code, with a search for lower electronic states (132 atoms): 115 s on 16 vCPUs (AMD EPYC).", "HSE06-D3(BJ) single points on 2 structures in our DFT code, with a search for lower electronic states (132 atoms): 27 s on one H200.", "ωB97M-V single points on 2 structures in our DFT code, with a search for lower electronic states (132 atoms): 52 s on one H100.", "r²SCAN+rVV10 force constants by finite differences in our DFT code, 8 runs (111 to 132 atoms): 273 to 1,115 s each on 16 vCPUs (AMD EPYC, Intel Xeon).", "r²SCAN+rVV10 force constants by finite differences in our DFT code, 2 runs (3 to 21 atoms): 76 to 807 s each on 8 vCPUs (AMD EPYC, Intel Xeon).", "HSE06-D3(BJ) single point in our DFT code, with a search for lower electronic states (132 atoms): 288 s on 16 vCPUs (Intel Xeon).", "ωB97M-V single point in our DFT code, with a search for lower electronic states (132 atoms): 407 s on 16 vCPUs (AMD EPYC)."]}